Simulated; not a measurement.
{"reaction": "[Hg(H₂O)₆]²⁺ + C₅H₇O₂⁻ ⇌ [Hg(C₅H₇O₂)(H₂O)₃]⁺ + 3 H₂O", "what": "Binding of C₅H₇O₂⁻, to give Hg(II) with 1 × acetylacetonate, at a net charge of +1", "ligand": {"name": "acetylacetonate", "as_a_neutral_molecule": "C₅H₈O₂", "SMILES_without_its_movable_protons,_and_with_its_donors_numbered": "CC(=[O:1])[CH-:3]C(C)=[O:2]"}, "about": "An equilibrium in water at 25 °C and infinite dilution, of the sort that decides what wet etches, cleans and polishes dissolve and keep in solution. A complex here has one central atom, and is given in its lowest form found, with whatever number of bound waters that has. Ions and ligands are crossed to fill series, so many of these species would really precipitate, polymerise or react further, or form too slowly to be seen, and none of that is considered.", "series": ["Binding of C₅H₇O₂⁻, to give M(II) with 1 × acetylacetonate, at a net charge of +1", "Binding of L, with a charge of −1, to give Hg(II) with 1 × L, at a net charge of +1", "Binding of C₅H₇O₂⁻, to give Hg(II) with n × acetylacetonate, at a net charge of +2 − n"], "method": {"solvent": "There are two models of the water, both inside a continuum. The fuller one gives each solute 12 explicit outer waters, beyond any that are bound to its centre. The other has no outer waters. The continuum has no hydrogen bonds, and hydrates small or highly charged ions too weakly, so without outer waters a reaction that neutralises charge is often too favourable by many powers of ten.", "structures": "The learned potential OrbMol-v2, with a cheap continuum and corrections from DFT, searched the number of bound waters, the donors, the protons' places, the shape and the conformation. The lowest forms were then relaxed in B3LYP-D4 by PySCF, in C-PCM water with SMD's radii, with def2-SVP on H to F, def2-TZVP on heavier atoms (less the main groups' f functions), and diffuse functions on N, chalcogens and halogens. They were ranked by their free energy in ωB97M-V, the main method, less 8 kJ/mol for each bound water, which is our estimate of its gain from outer waters. The lowest was given outer waters, as were any close second and any likely form with one or two more bound waters, which may last only among outer ones. The lowest of those was then taken, by that method and the potential's vibrations, or by DFT's own where those were in doubt. It's used in every method. The model with no outer waters uses the form from which that cluster was begun, which needn't be its own lowest. Except under its clusters, a species is described below as it is with no outer waters.", "outer_waters": "The learned potential searched about 250 arrangements of the outer waters on that form, and B3LYP-D4 relaxed the whole of the likeliest cluster in which the solute keeps its protons and ligands. Its vibrations are from one-sided differences of DFT's forces, less the potential's estimate of their anharmonic error. A solute X has the chemical potential of X(H₂O)₁₂, less that of (H₂O)₁₂ at a twelfth of the liquid's concentration. One minimum so stands for the liquid's many arrangements. Bound waters may come off as it relaxes, which leaves more than 12 outer ones, and those further ones are subtracted at water's own chemical potential. The solute's conformation isn't searched again among the waters, so it may keep an inner hydrogen bond that they would really open. A free ligand, or an ion with only water's ligands, usually has the mean of two or three independent searches. Any CCSD(T) value with outer waters is ωB97M-V's, plus what CCSD(T) changes in the reaction without them, in which each proton is for this counted as H₃O⁺ less H₂O. There is none if a species has another form among the waters.", "free_energies": "All methods share the terms for nuclear motion: a rigid rotor with B3LYP-D4's unscaled harmonic vibrations, from differences of its forces, with Grimme's free-rotor entropy for modes under about 100 cm⁻¹. Small imaginary wavenumbers, which waters' nearly free turns often give, count as real. The terms include the spin's multiplicity and the symmetry number, which for a complex and its clusters is that of its donors on the nearest ideal polyhedron, halved if it's chiral and its ligand isn't. A linear complex has the whole molecule's, if that is larger. Other forms, conformers and orbital degeneracy aren't counted. Solutes are at 1 mol/L, and water is the pure liquid.", "energies": "Final energies are single points by PySCF, in the def2-TZVPD basis with density fitting, in SMD's continuum of water at 25 °C, with SMD18's radii for Br and I and at least 2 Å for each metal. Elements past Kr have def2's scalar-relativistic core potentials, and there is no other relativity, no spin–orbit coupling and no counterpoise correction. The second continuum is C-PCM, with 1.2 times the van der Waals radii (1.32 Å for H, and at least 2.4 Å for metals) and no surface tensions. The values in a vacuum are on the same structures. There most ions with two or more negative charges don't bind their last electrons, which only the basis holds in. CCSD(T) is a composite estimate of its basis limit in a vacuum, with ωB97M-V's solvation energy added: Hartree–Fock in quadruple zeta, MP2's correlation extrapolated from triple and quadruple zeta (both by PySCF), and Psi4's DLPNO-CCSD(T) less its local MP2 in triple zeta, with its normal cut-offs, but for a tight one on pairs and looser ones on triples. The bases are jun-cc-pV(n+d)Z for H, B to F and Al to Cl, cc-pwCVnZ for the d block, and aug-cc-pwCVnZ less its highest diffuse shell for the heavier p block, with core potentials from Cu on. The d block's outer cores and the heavier p block's d shells are correlated, and other cores are frozen. On 14 small reactions of ours, the local approximation was 0.014 eV (0.6% of their mean size) from canonical CCSD(T) on average, and at most 0.04 eV (3%), and bound every complex a little too weakly.", "water": "With outer waters, a water molecule's chemical potential is the step from (H₂O)₁₂ to (H₂O)₁₃, by the means of about 16 searches of each. Without them, it's that of one molecule in the continuum, at 55.34 mol/L.", "properties": "Charges, spins and Wiberg's bond orders are of ωB97M-V's orbitals in SMD, in intrinsic atomic orbitals that are built on the free atoms' Hartree–Fock orbitals. The frontier levels are that calculation's too, where the lowest empty one is often a diffuse state, and the dipole is about the centre of mass.", "tests": "Of 464 species that were searched again with twice the starts, 13 came out over 14 kJ/mol lower with outer waters, which is 2.5 powers of ten in a constant, and 13 as much higher. The largest fall was 25 kJ/mol. Of 925 searches of outer waters on ions that had several, 1 ended over 25 kJ/mol above their middle one, or the lower of two. Such a stray is left out, but wouldn't be noticed in a complex with a ligand, which nearly always has only one. In 189 reactions with no outer waters, ωB97M-V/def2-QZVPPD was 2.9 kJ/mol from the main method on average (4.2% of their free energies' mean size). In 189 reactions with no outer waters, ωB97M-V by Psi4 was 0.9 kJ/mol from the main method on average (1.3% of their free energies' mean size).", "runs": "The runs below include those on rival forms, whose warnings needn't apply to the forms that are used."}, "results": [{"model": "with 12 outer waters", "equation": "[Hg(H₂O)₆]²⁺ + C₅H₇O₂⁻ ⇌ [Hg(C₅H₇O₂)(H₂O)₃]⁺ + 3 H₂O", "known_error": "Against 553 binding constants that were measured, or follow from measured constants, ωB97M-V's values with 12 outer waters were 2.5 powers of ten off on average (50% of their mean size), with a mean error of +1.8. The other methods' average misses were: PBE0-D3(BJ) 3.3, r²SCAN-D4 2.9, CCSD(T) 2.5 (on 131). Between like-charged cases that differ only in the ion or the ligand, the 2741 changes were off by 67% of their measured mean size, and 92% of the 1754 of a power of ten or more had the right sign. Within one oxidation state, the 2708 changes were off by 67% of their measured mean size, and 92% of the 1736 of a power of ten or more had the right sign. The check of ωB97M-V, whose marks were 2 powers of ten, 50% and 85%, was missed. For the 172 with a ligand that we class, like this one, as binding by two donors, the mean error was +2.3, with a standard deviation of 1.8. For the 137 with this case's charges, the mean error was +1.3, with a standard deviation of 2.0. For the 16 with this ion, the mean error was +0.4, with a standard deviation of 3.3. For the 27 with this ligand, the mean error was +2.8, with a standard deviation of 1.5.", "scatter": "Independent searches of one solute's outer waters scatter by about 6 kJ/mol, which here is a standard deviation of about 1.4 in the value.", "log₁₀ K of binding": {"ωB97M-V": 12.6, "PBE0-D3(BJ)": 15.5, "r²SCAN-D4": 12.4, "CCSD(T)": 19.1}, "agreement": "The 4 methods agree in sign, and span 6.7, or 53% of ωB97M-V's value. They share the structures and the model of the water, whose errors aren't in that spread."}, {"model": "with no outer waters", "equation": "[Hg(H₂O)₆]²⁺ + C₅H₇O₂⁻ ⇌ [Hg(C₅H₇O₂)(H₂O)₃]⁺ + 3 H₂O", "known_error": "Against 553 binding constants that were measured, or follow from measured constants, ωB97M-V's values with no outer waters were 9.3 powers of ten off on average (185% of their mean size), with a mean error of +9.3. The other methods' average misses were: PBE0-D3(BJ) 10.0, r²SCAN-D4 10.1, LC-ωPBE-D3(BJ) 10.4, CCSD(T) 9.1 (on 188). Between like-charged cases that differ only in the ion or the ligand, the 2741 changes were off by 121% of their measured mean size, and 93% of the 1754 of a power of ten or more had the right sign. Within one oxidation state, the 2708 changes were off by 120% of their measured mean size, and 93% of the 1736 of a power of ten or more had the right sign. The check of ωB97M-V, whose marks were 2 powers of ten, 50% and 85%, was missed. For the 172 with a ligand that we class, like this one, as binding by two donors, the mean error was +9.8, with a standard deviation of 4.6. For the 137 with this case's charges, the mean error was +7.7, with a standard deviation of 4.2. For the 16 with this ion, the mean error was +5.6, with a standard deviation of 5.1. For the 27 with this ligand, the mean error was +10.1, with a standard deviation of 3.0.", "log₁₀ K of binding": {"ωB97M-V": 20.3, "PBE0-D3(BJ)": 22.3, "r²SCAN-D4": 19.4, "LC-ωPBE-D3(BJ)": 23.1, "CCSD(T)": 26.8}, "agreement": "The 5 methods agree in sign, and span 7.4, or 36% of ωB97M-V's value. They share the structures and the model of the water, whose errors aren't in that spread.", "in_another_continuum": {"ωB97M-V in C-PCM": 21.9}}], "free_energy's_parts_kJ_per_mol": {"ωB97M-V energy in a vacuum": -800.5, "ωB97M-V SMD solvation": 720.6, "B3LYP-D4 nuclear motion, with spin and symmetry": -36.2, "total with no outer waters": -116.1, "ωB97M-V change to the model with outer waters": 44.4, "total with 12 outer waters": -71.7}, "species": [{"species": "[Hg(H₂O)₆]²⁺", "spin": "singlet", "coordination_number": 6, "shape": "octahedral", "bonds_to_the_centre": [{"donor": "H₂O", "B3LYP-D4_lengths_Å": [2.402, 2.407, 2.409, 2.412, 2.415, 2.415], "ωB97M-V_bond_orders": [0.13, 0.12, 0.12, 0.12, 0.12, 0.12]}], "ωB97M-V_charges_e": {"Hg": 1.53, "H₂O, on average": 0.08}, "most_positive_proton": {"on": "O", "ωB97M-V_charge_e": 0.434, "B3LYP-D4_bond_length_Å": 0.972}, "ωB97M-V_levels_eV": {"highest filled": -11.367, "lowest empty": -0.404}, "ωB97M-V_dipole_D": 6.81, "ωB97M-V_SMD_solvation_energy_kJ_per_mol": -915.9, "CCSD_T1_diagnostic": 0.012, "B3LYP-D4_zero_point_energy_kJ_per_mol": 376.8, "B3LYP-D4_symmetric_stretch_of_the_bonds_to_the_centre_cm⁻¹": 297, "symmetry_number": 24, "searched": {"relaxations by the learned potential": 264, "constitutions ranked by DFT": 12, "forms that DFT began to relax": 9}, "other_forms": [{"form": "[Hg(H₂O)₇]²⁺", "spin": "singlet", "shape": "capped octahedral", "donors": {"H₂O": 7}, "free_energy_above_it_with_no_outer_waters_kJ_per_mol": {"ωB97M-V": 3.3, "PBE0-D3(BJ)": 9.0, "r²SCAN-D4": 0.2, "LC-ωPBE-D3(BJ)": 9.9}}, {"form": "[Hg(H₂O)₅]²⁺", "spin": "singlet", "shape": "trigonal bipyramidal", "donors": {"H₂O": 5}, "free_energy_above_it_with_no_outer_waters_kJ_per_mol": {"ωB97M-V": 6.7, "PBE0-D3(BJ)": 5.3, "r²SCAN-D4": 10.8, "LC-ωPBE-D3(BJ)": 2.3}}], "forms_compared_with_outer_waters": {"about": "Each is from its own search, and as DFT left it. Their free energies are by ωB97M-V and the learned potential's vibrations, and are unsure by about 10 kJ/mol. ", "forms": [{"form": "[Hg(H₂O)₆]²⁺", "spin": "singlet", "shape": "octahedral", "donors": {"H₂O": 6}, "free_energy_kJ_per_mol": 0}, {"form": "[Hg(H₂O)₇]²⁺", "spin": "singlet", "shape": "capped octahedral", "donors": {"H₂O": 7}, "free_energy_kJ_per_mol": 2}]}, "its_clusters_with_outer_waters": [{"hydrogen_bonds_given_to_the_outer_waters": 11, "hydrogen_bonds_taken_from_them": 4, "ωB97M-V_charge_on_them_e": 0.54, "B3LYP-D4_bonds_to_the_centre_Å": {"H₂O": [2.386, 2.406, 2.412, 2.422, 2.432, 2.455]}, "ωB97M-V_chemical_potential_less_that_with_no_outer_waters_kJ_per_mol": -19.4}, {"hydrogen_bonds_given_to_the_outer_waters": 11, "hydrogen_bonds_taken_from_them": 3, "ωB97M-V_charge_on_them_e": 0.63, "B3LYP-D4_bonds_to_the_centre_Å": {"H₂O": [2.362, 2.407, 2.408, 2.448, 2.449, 2.476]}, "ωB97M-V_chemical_potential_less_that_with_no_outer_waters_kJ_per_mol": -22.4}]}, {"species": "C₅H₇O₂⁻", "spin": "singlet", "ωB97M-V_most_negative_donor's_charge_e": -0.73, "ωB97M-V_levels_eV": {"highest filled": -7.917, "lowest empty": 1.159}, "ωB97M-V_dipole_D": 3.38, "ωB97M-V_SMD_solvation_energy_kJ_per_mol": -252.1, "CCSD_T1_diagnostic": 0.0166, "B3LYP-D4_zero_point_energy_kJ_per_mol": 285.4, "symmetry_number": 1, "searched": {"relaxations by the learned potential": 176, "constitutions ranked by DFT": 1, "forms that DFT began to relax": 3}, "its_clusters_with_outer_waters": [{"hydrogen_bonds_given_to_the_outer_waters": 0, "hydrogen_bonds_taken_from_them": 6, "ωB97M-V_charge_on_them_e": -0.41, "ωB97M-V_chemical_potential_less_that_with_no_outer_waters_kJ_per_mol": -14.3}, {"hydrogen_bonds_given_to_the_outer_waters": 0, "hydrogen_bonds_taken_from_them": 5, "ωB97M-V_charge_on_them_e": -0.37, "ωB97M-V_chemical_potential_less_that_with_no_outer_waters_kJ_per_mol": -11.1}, {"hydrogen_bonds_given_to_the_outer_waters": 0, "hydrogen_bonds_taken_from_them": 5, "ωB97M-V_charge_on_them_e": -0.37, "ωB97M-V_chemical_potential_less_that_with_no_outer_waters_kJ_per_mol": -7.1}]}, {"species": "[Hg(C₅H₇O₂)(H₂O)₃]⁺", "spin": "singlet", "coordination_number": 4, "shape": "irregular, and nearest to seesaw", "opposite_each_other": ["C of C₅H₇O₂ and H₂O"], "bonds_to_the_centre": [{"donor": "C of C₅H₇O₂", "B3LYP-D4_lengths_Å": [2.142], "ωB97M-V_bond_orders": [0.57]}, {"donor": "H₂O", "B3LYP-D4_lengths_Å": [2.215, 2.61, 2.653], "ωB97M-V_bond_orders": [0.18, 0.04, 0.04]}], "ωB97M-V_charges_e": {"Hg": 1.32, "C₅H₇O₂": -0.52, "H₂O, on average": 0.07}, "most_positive_proton": {"on": "O", "ωB97M-V_charge_e": 0.448, "B3LYP-D4_bond_length_Å": 0.974}, "ωB97M-V_levels_eV": {"highest filled": -9.849, "lowest empty": -0.224}, "ωB97M-V_dipole_D": 11.84, "ωB97M-V_SMD_solvation_energy_kJ_per_mol": -355.0, "CCSD_T1_diagnostic": 0.0147, "B3LYP-D4_zero_point_energy_kJ_per_mol": 478.4, "symmetry_number": 1, "searched": {"relaxations by the learned potential": 220, "constitutions ranked by DFT": 32, "forms that DFT began to relax": 9}, "other_forms": [{"form": "[Hg(C₅H₇O₂)(H₂O)₂]⁺", "spin": "singlet", "shape": "T-shaped", "donors": {"C of C₅H₇O₂": 1, "H₂O": 2}, "free_energy_above_it_with_no_outer_waters_kJ_per_mol": {"ωB97M-V": 2.0, "PBE0-D3(BJ)": -1.0, "r²SCAN-D4": 2.3, "LC-ωPBE-D3(BJ)": -0.7}}, {"form": "[Hg(C₅H₇O₂)(H₂O)]⁺", "spin": "singlet", "shape": "linear", "donors": {"C of C₅H₇O₂": 1, "H₂O": 1}, "free_energy_above_it_with_no_outer_waters_kJ_per_mol": {"ωB97M-V": -3.6, "PBE0-D3(BJ)": -6.3, "r²SCAN-D4": 1.3, "LC-ωPBE-D3(BJ)": -9.1}}], "B3LYP-D4_harmonic_wavenumbers_cm⁻¹": "13 16 38 44 46 59 63 72 78 104 118 125 135 151 165 171 200 209 300 314 337 339 348 359 432 471 546 570 598 632 676 713 813 927 967 992 1029 1033 1069 1175 1246 1339 1362 1368 1395 1401 1427 1429 1563 1578 1580 1694 1720 3034 3044 3117 3130 3134 3163 3164 3682 3757 3760 3770 3836 3840", "B3LYP-D4_atoms_Å": "Hg 0.000 0.000 0.000; C -2.410 -0.278 -2.711; C -0.967 -0.696 -2.716; O -0.240 -0.447 -3.675; C -0.378 -1.437 -1.543; C -1.161 -2.536 -0.870; C -0.333 -3.644 -0.274; O -2.386 -2.554 -0.822; H -2.580 0.479 -3.488; H -3.030 -1.163 -2.926; H -2.717 0.096 -1.724; H 0.632 -1.781 -1.800; H 0.035 -4.278 -1.100; H 0.551 -3.243 0.244; H -0.939 -4.254 0.408; O -0.459 -1.101 2.322; O -2.018 1.568 0.711; O 0.773 1.639 1.273; H -0.788 -2.000 2.162; H -1.204 -0.637 2.736; H -2.399 1.971 -0.086; H -2.727 1.007 1.064; H -0.023 2.098 1.603; H 1.243 1.313 2.061", "forms_compared_with_outer_waters": {"about": "Each is from its own search, and as DFT left it. Their free energies are by ωB97M-V and B3LYP-D4's vibrations, since the learned potential's were in doubt here.", "forms": [{"form": "[Hg(C₅H₇O₂)(H₂O)₃]⁺", "spin": "singlet", "shape": "seesaw", "donors": {"C of C₅H₇O₂": 1, "H₂O": 3}, "free_energy_kJ_per_mol": 0}, {"form": "[Hg(C₅H₇O₂)(H₂O)₂]⁺", "spin": "singlet", "shape": "T-shaped", "donors": {"C of C₅H₇O₂": 1, "H₂O": 2}, "free_energy_kJ_per_mol": 10}]}, "its_clusters_with_outer_waters": [{"hydrogen_bonds_given_to_the_outer_waters": 6, "hydrogen_bonds_taken_from_them": 6, "ωB97M-V_charge_on_them_e": 0.11, "B3LYP-D4_bonds_to_the_centre_Å": {"C of C₅H₇O₂": [2.156], "H₂O": [2.148, 2.617, 2.63]}, "ωB97M-V_chemical_potential_less_that_with_no_outer_waters_kJ_per_mol": -14.5}], "the_first_cluster's_B3LYP-D4_atoms_Å": "Hg 0.000 0.000 0.000; C -3.444 -1.231 -0.610; C -2.211 -1.343 -1.451; O -2.254 -1.094 -2.663; C -0.902 -1.758 -0.863; C -0.848 -2.827 0.178; C 0.397 -3.669 0.190; O -1.775 -3.048 0.963; H -4.197 -0.626 -1.130; H -3.844 -2.247 -0.454; H -3.221 -0.816 0.380; H -0.186 -1.970 -1.666; H 0.310 -4.403 -0.631; H 1.289 -3.059 -0.009; H 0.497 -4.206 1.141; O -2.028 -1.219 3.123; O -1.913 1.745 0.463; O 1.361 1.398 0.899; H -2.195 -1.704 2.296; H -2.446 -0.334 3.010; H -2.413 1.941 -0.360; H -2.546 1.542 1.189; H 0.858 2.215 1.214; H 1.820 1.000 1.708; O -0.020 1.524 -2.128; H 0.156 0.959 -2.916; H 0.434 2.388 -2.255; O 0.697 -1.635 3.141; H -0.262 -1.408 3.168; H 0.770 -2.535 3.537; O 2.469 0.333 3.015; H 3.341 -0.043 2.821; H 1.860 -0.448 3.136; O -1.576 -4.958 2.946; H -2.340 -4.802 3.521; H -1.660 -4.289 2.224; O -0.152 3.421 1.584; H -0.885 2.984 1.079; H 0.122 4.221 1.067; O 0.774 4.165 -2.347; H -0.105 4.466 -2.700; H 1.432 4.449 -3.000; O 0.706 5.513 0.060; H 0.827 5.070 -0.816; H 1.595 5.792 0.327; O -3.146 1.293 2.850; H -4.073 1.433 3.096; H -2.622 1.982 3.336; O -1.770 4.839 -3.031; H -2.189 3.985 -2.755; H -1.962 4.923 -3.978; O 0.795 -4.224 4.111; H -0.076 -4.536 3.760; H 0.722 -4.297 5.074; O -1.462 3.115 3.982; H -0.944 3.364 3.179; H -1.866 3.939 4.291; O -2.606 2.407 -2.105; H -1.701 2.018 -2.209; H -3.195 1.857 -2.673; O -4.075 0.684 -3.714; H -4.982 0.514 -3.418; H -3.547 -0.072 -3.367; O 0.061 -0.418 -4.064; H -0.193 -0.160 -4.963; H -0.764 -0.767 -3.655"}], "run_times": ["a search by a learned potential (OrbMol-v2, with a cheap continuum), with single points by B3LYP-D4 in C-PCM water in PySCF, 3 runs (3 to 19 atoms): 18 to 191 s each on 8 vCPUs (AMD EPYC).", "relaxation of the likeliest forms by B3LYP-D4 in C-PCM water, in PySCF, 5 runs (18 to 30 atoms): 105 to 1,578 s each on 8 vCPUs (AMD EPYC, Intel Xeon).", "a search by a learned potential (OrbMol-v2, with a cheap continuum), with single points and forces by B3LYP-D4 in C-PCM water in PySCF (22 atoms): 355 s on 8 vCPUs (AMD EPYC).", "relaxation of the likeliest forms by B3LYP-D4 in C-PCM water, in PySCF, 2 runs (3 to 14 atoms): 17 to 129 s each on 4 vCPUs (AMD EPYC).", "vibrations by B3LYP-D4 in C-PCM water, in PySCF, 2 runs (3 to 14 atoms): 5 to 218 s each on 4 vCPUs (AMD EPYC).", "def2-TZVPD single points in PySCF, in four functionals in SMD water, and in ωB97M-V also in C-PCM and a vacuum, 13 runs (3 to 24 atoms): 11 to 735 s each on 4 vCPUs (AMD EPYC, Intel Xeon).", "vibrations by B3LYP-D4 in C-PCM water, in PySCF, 7 runs (16 to 24 atoms): 173 to 628 s each on 16 vCPUs (AMD EPYC, Intel Xeon).", "a search of outer waters by a learned potential (OrbMol-v2, with a cheap continuum), 10 runs (50 to 66 atoms): 606 to 1,627 s each on 32 vCPUs (AMD EPYC, Intel Xeon).", "relaxation with outer waters by B3LYP-D4 in C-PCM water, in PySCF, 9 runs (50 to 60 atoms): 524 to 1,435 s each on 16 vCPUs (AMD EPYC, Intel Xeon).", "def2-TZVPD single points in PySCF, in three functionals in SMD water, 4 runs (58 to 66 atoms): 706 to 1,476 s each on 32 vCPUs (AMD EPYC).", "def2-TZVPD single points in PySCF, in three functionals in SMD water, 6 runs (50 to 55 atoms): 1,007 to 1,288 s each on 16 vCPUs (AMD EPYC, Intel Xeon).", "vibrations with outer waters by B3LYP-D4 in C-PCM water, in PySCF, 19 runs (50 to 66 atoms): 952 to 3,663 s each on 32 vCPUs (AMD EPYC, Intel Xeon).", "a search by a learned potential (OrbMol-v2, with a cheap continuum), with single points and forces by B3LYP-D4 in C-PCM water in PySCF (30 atoms): 595 s on 16 vCPUs (AMD EPYC).", "a search for forms with more bound waters by a learned potential (OrbMol-v2, with a cheap continuum), with single points by B3LYP-D4 in C-PCM water in PySCF (30 atoms): 195 s on 8 vCPUs (AMD EPYC).", "relaxation with outer waters by B3LYP-D4 in C-PCM water, in PySCF (66 atoms): 876 s on 32 vCPUs (AMD EPYC)."]}